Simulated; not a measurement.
{"formula": "Nb3TeI3Cl4", "space_group": "P3m1", "property": "effective masses", "method": {"name": "r²SCAN+rVV10 without spin–orbit coupling or phonons, as the bare bands' conductivity masses, averaged over each edge's carriers at 300 K", "program": "The DFT code and BoltzTraP2 26.3.1", "known_error": "We have no test on bands as narrow as its holes', whose masses depend strongly on the functional, and whose real carriers often hop as small polarons, while in our tests the electrons' masses of 12 semiconductors were 8% off HSE06's."}, "notes": ["A carrier's mass is the harmonic mean over directions.", "The distance to the next band is the least at one k-point, among the states within 0.1 eV of the edge.", "Spin–orbit coupling on its heavy atoms can change the masses markedly."], "caution": "Some of these results are doubtful; see the notes after them.", "values": {"electron_mass_mₑ": 2.3, "electron_masses_by_direction_mₑ": {"in the ab plane": 3.7, "along c": 1.3}, "electron_density_of_states_mass_mₑ": 7.0, "effective_density_of_conduction_states_at_300_K_per_cm3": 4.6e+20, "conduction_bottom_at": "M", "distance_to_the_next_conduction_band_eV": 0.63, "hole_mass_mₑ": 11, "hole_masses_by_direction_mₑ": {"in the ab plane": 12, "along c": 10}, "hole_density_of_states_mass_mₑ": 20, "effective_density_of_valence_states_at_300_K_per_cm3": 2.2e+21, "valence_top_at": "M", "distance_to_the_next_valence_band_eV": 0.0}, "structure": {"cell": {"a": 7.335, "c": 6.597}, "sites": [["Nb", "3d", 0.1333, 0.8667, 0], ["Te", "1a", 0, 0, 0.3164], ["I", "3d", 0.5024, 0.4976, 0.2416], ["Cl", "1b", "1/3", "2/3", 0.8132], ["Cl", "3d", 0.8387, 0.1613, 0.7667]], "relaxed_in": "r²SCAN+rVV10", "starting_structure": "a calculated one, made by putting other elements into a structure from the Materials Project or the Crystallography Open Database and relaxing it with the learned potential PET-OMat"}, "ground_state": {"method": "r²SCAN+rVV10", "program": "dft", "energy_above_hull_meV_per_atom": 47, "magnetic_order": "none"}, "notes_on_the_results": {"notes": ["With spin–orbit coupling the valence top is at Γ, so the holes' masses may differ from these.", "The remaining notes are on the crystal's structure and ground state.", "At its size, the gap in r²SCAN+rVV10 is typically 20 to 40% too narrow, by our tests, and can be under half the real one."]}, "run_times": {"this_property": ["r²SCAN+rVV10 single point with band energies, 5 runs (11 atoms, 5×5×5 k-mesh): from 17 s (bands at 27 k-points) to 42 s (bands at 320 k-points) on 16 vCPUs (Intel Xeon), summing to 2.3 min.", "r²SCAN+rVV10 single point with band energies (11 atoms, 5×5×5 k-mesh, bands at 1 k-point): 13 s on 4 vCPUs (Intel Xeon).", "BoltzTraP2, band interpolation and Boltzmann transport (11 atoms, 5 bands, 413 irreducible k-points): 4 s on 4 vCPUs (AMD EPYC).", "Together these used 38 vCPU-minutes."]}}